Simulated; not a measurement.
{"formula": "BaHfSe3", "space_group": "C2/c", "property": "electric field gradients and quadrupole couplings", "method": {"name": "r²SCAN+rVV10", "program": "dft", "known_error": "In our tests on 74 crystals, 83 quadrupole couplings of various elements lay typically 10% from the measured ones, and within 25% four times in five, though small ones can be far off."}, "notes": ["The gradients are for atoms at rest. Vzz is the tensor's principal value of largest size. A coupling is the size of eQVzz/h, for the isotope's tabulated quadrupole moment Q (Stone, IAEA, INDC(NDS)-0833, 2021). A site's number counts its element's sites in the structure's order.", "Spin–orbit coupling is left out, which can move the gradients at and beside Hf. In our tests it moved some heavy elements' by next to nothing, and Bi's in Bi₂Se₃ by over half.", "The remaining notes are on the crystal's structure and ground state.", "The ground state's two gaps alone don't show whether spin–orbit coupling has inverted the bands.", "With spin–orbit coupling a gap in r²SCAN+rVV10 is usually too narrow, unless the bands are inverted, so it needn't be nearer the real one than the gap without."], "caution": "Some of these results are doubtful; see the notes after them.", "values": {"sites": {"Ba": {"Vzz_1e21_V_per_m2": 4.98, "asymmetry": 0.73, "Vzz_axis": "at 65° to its shortest bond (to Se)", "isotope": "137Ba", "quadrupole_coupling_size_MHz": 28.4, "highest_NQR_line_MHz": 15.4}, "Hf": {"Vzz_1e21_V_per_m2": -12.8, "asymmetry": 0.47, "isotope": "177Hf", "quadrupole_coupling_size_MHz": 1045, "highest_NQR_line_MHz": 219}, "Se1": {"Vzz_1e21_V_per_m2": -4.73, "asymmetry": 0.81}, "Se2": {"Vzz_1e21_V_per_m2": -2.86, "asymmetry": 0.57}}}, "structure": {"cell": {"a": 7.156, "b": 12.408, "c": 6.467, "beta": 100.46}, "sites": [["Ba", "4e", 0, 0.3238, 0.25], ["Hf", "4a", 0, 0, 0], ["Se", "4e", 0, 0.8285, 0.25], ["Se", "8f", 0.2388, 0.4167, 0.6973]], "relaxed_in": "r²SCAN+rVV10", "starting_structure": "a calculated one from the Alexandria database"}, "ground_state": {"method": "r²SCAN+rVV10", "program": "dft", "energy_above_hull_meV_per_atom": 44, "magnetic_order": "none"}, "notes_on_the_results": {"notes": ["Where the asymmetry is near 1, Vzz's sign and axis say little.", "The remaining notes are on the crystal's structure and ground state.", "The crystal lies 44 meV per atom above another structure of this formula, one from our own calculations in space group Pnma.", "In r²SCAN+rVV10, a gap as narrow as this crystal's is often half the real one, or less."]}, "run_times": {"this_property": ["r²SCAN+rVV10 single point with electric field gradients (10 atoms, 135 k-points): 36 s on 4 vCPUs (AMD EPYC)."]}}